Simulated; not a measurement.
{"formula": "Li2ZnGe", "space_group": "F-43m", "property": "a calculation that gave no result", "of": "a U for most anions' p and metals' d shells, and the gap", "method": {"name": "ACBN0, starting from the crystal as relaxed in r²SCAN", "program": "Octopus 16.4", "in_general": "ACBN0 gives most anions' p shells and most metals' filled or filling d shells a U, from their Hartree–Fock energy, self-consistently in PBEsol without spin–orbit coupling. Its orbitals aren't orthogonalised, which can change gaps by 1 eV. A magnet starts from its ground state's order, and its orbitals' states aren't searched. On 67 crystals, four magnetic, our tests missed measured gaps by 0.5 eV on average, and by up to 2.4. Our own scripts read the gaps from them."}, "notes": ["Its times may leave out other runs that it had begun."], "structure": {"cell": {"a": 6.099}, "sites": [["Li", "4a", 0, 0, 0], ["Li", "4c", 0.25, 0.25, 0.25], ["Zn", "4b", 0.5, 0.5, 0.5], ["Ge", "4d", 0.75, 0.75, 0.75]], "relaxed_in": "r²SCAN", "starting_structure": "a measured one from the Crystallography Open Database"}, "notes_on_the_results": {"notes": ["With ACBN0's U's the electrons did not reach self-consistency."]}, "run_times": {"this_calculation": ["Octopus, PBEsol ACBN0 self-consistent DFT+U ground state, with its SCF unconverged (4 atoms, 4×4×4 k-mesh, 26×26×26 real-space grid): 9.4 min on 16 vCPUs (AMD EPYC)."]}}